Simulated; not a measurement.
{"formula": "RbMn4(PO4)3", "space_group": "Pnnm", "property": "relaxed structure and formation energy", "method": {"name": "r²SCAN+U (U = 1.7 eV on Mn)", "program": "dft", "known_error": "On oxides and halides with a U in our tests, it missed measured formation enthalpies by 0.03 eV per atom and volumes by 1% on average. Its competing phases and elements may have used any of our builds. Put on one zero, their energies agreed within 0.13 meV per atom in nine of ten, but about one magnetic run in fifty ended in another state."}, "notes": ["The hull is built from a list of measured and predicted phases of these elements, in the same method. Most of those were relaxed by a learned potential and then loosely by DFT, which in a few left the potential's cell as it was.", "The energies of the metals with a U, and of O₂, F₂ and Cl₂, each have a shift that is fitted to measured formation enthalpies.", "A label such as Mn1 counts that element's sites, in the structure's order.", "The formation energy is relative to bcc Rb, Mn's fitted energy, black P (measured enthalpies usually start from red P or else from white P, which lies higher) and O₂'s fitted energy.", "Our list of phases has no other structure of this formula, so none was compared.", "In our tests on oxides of divalent Mn or Ni, the gap in r²SCAN with a U was mostly too narrow, by up to 1.8 eV.", "r²SCAN+U can choose the wrong magnetic order, or give one to a crystal that really has none."], "structure": {"cell": {"a": 9.894, "b": 16.809, "c": 6.453}, "sites": [["Rb", "4g", 0.2036, 0.0329, 0], ["Mn", "4g", 0.0436, 0.5952, 0], ["Mn", "4g", 0.4774, 0.6405, 0], ["Mn", "8h", 0.2512, 0.2965, 0.2524], ["P", "4g", 0.0423, 0.2184, 0], ["P", "4g", 0.2869, 0.4624, 0], ["P", "4g", 0.4576, 0.1684, 0], ["O", "4g", 0.1134, 0.7737, 0], ["O", "4g", 0.1048, 0.3045, 0], ["O", "4g", 0.1328, 0.4768, 0], ["O", "4g", 0.3542, 0.5437, 0], ["O", "4g", 0.3869, 0.2532, 0], ["O", "4g", 0.387, 0.8163, 0], ["O", "8h", 0.0853, 0.6244, 0.3053], ["O", "8h", 0.0945, 0.1788, 0.1977], ["O", "8h", 0.1684, 0.912, 0.3103]], "relaxed_in": "r²SCAN+U (U = 1.7 eV on Mn)", "before_relaxation": {"source": "a measured one from the Crystallography Open Database", "space_group": "Pnnm", "cell": {"a": 9.87, "b": 16.73, "c": 6.45}, "sites": [["Rb", "4g", 0.205, 0.0308, 0], ["Mn", "4g", 0.058, 0.597, 0], ["Mn", "4g", 0.472, 0.641, 0], ["Mn", "8h", 0.249, 0.297, 0.256], ["P", "4g", 0.036, 0.216, 0], ["P", "4g", 0.283, 0.464, 0], ["P", "4g", 0.459, 0.166, 0], ["O", "4g", 0.115, 0.771, 0], ["O", "4g", 0.12, 0.3, 0], ["O", "4g", 0.136, 0.475, 0], ["O", "4g", 0.362, 0.547, 0], ["O", "4g", 0.385, 0.249, 0], ["O", "4g", 0.389, 0.818, 0], ["O", "8h", 0.078, 0.624, 0.307], ["O", "8h", 0.088, 0.177, 0.201], ["O", "8h", 0.174, 0.914, 0.297]]}}, "values": {"formation_energy_eV_per_atom": -2.457, "energy_above_hull_meV_per_atom": 0, "band_gap_eV": 3.68, "gap_is_direct": false, "least_direct_gap_eV": 3.81, "density_g_per_cm3": 3.65, "volume_Å3_per_atom": 13.42, "magnetic_order": "antiferromagnetic", "kind_of_order_is_decided_in_this_method": true, "net_moment_μB_per_formula_unit": 0.0, "dimensions_of_bonding": 3, "is_polar": false, "nearest_neighbours_Å": {"P–O": 1.52, "Mn–O": 2.03, "Rb–O": 2.87}, "neighbours": {"Rb": "8 O at 2.87 to 3.28 Å [2 more O at 3.73 Å]", "Mn1": "5 O at 2.07 to 2.24 Å [distorted MnO₅ trigonal bipyramid]", "Mn2": "6 O at 2.03 to 2.42 Å", "Mn3": "6 O (5 at 2.12 to 2.23 and 1 at 2.54 Å) [MnO₆ octahedron, uneven bonds, angles 63 to 111°]", "P1, P2 and P3": "4 O at 1.52 to 1.59 Å", "O1, O3 and O6": "1 P at 1.54 to 1.56 Å and 2 Mn at 2.12 to 2.18 Å", "O2 and O5": "1 P at 1.57 to 1.59 Å and 3 Mn at 2.18 to 2.24 Å", "O4": "1 P at 1.52 Å, 1 Mn at 2.03 Å (P–O–Mn 169°) and 2 Rb at 3.28 Å", "O7": "1 P at 1.52 Å, 1 Mn at 2.07 Å (P–O–Mn 148°) and 1 Rb at 2.88 Å", "O8 and O9": "1 P at 1.53 to 1.55 Å, 2 Mn (1 at 2.14 to 2.17 and 1 at 2.42 to 2.54 Å) and 1 Rb at 2.87 to 2.97 Å"}, "shortest_distances_of_other_pairs_Å": {"Mn–Mn": 3.2, "Rb–P": 3.39}, "lowest_mixture_of_other_formulas": [{"formula": "Mn3(PO4)2", "space_group": "P2_1/c", "share_of_atoms": 0.65, "formation_energy_eV_per_atom": -2.431, "structure_is_from": "the Materials Project"}, {"formula": "RbMnPO4", "space_group": "P2_1", "share_of_atoms": 0.35, "formation_energy_eV_per_atom": -2.488, "structure_is_from": "the Materials Project"}], "energy_above_that_mixture_meV_per_atom": -6}, "measured": ["Measured at an unlisted temperature: a = 9.870 Å, b = 16.730 Å and c = 6.450 Å (Daidouh, Solid State Ionics 124, 109, 1999; COD 1520999). The relaxed volume is 0.8% larger. In the measured cell, the relaxed fractional coordinates put every atom within 0.17 Å of its measured place. One Mn atom's 5 nearest O in the measured crystal lie at a mean of 2.20 Å, and in the relaxed one the same atoms lie at a mean of 2.14 Å. Either the calculation or the measurement may be at fault, since published coordinates are often much less sure than the cell.", "Measured: volume 13.31 Å³/atom (diffraction)."], "notes_on_the_results": {"notes": ["DFT reaches this structure both by itself and after a learned potential has taken the relaxation's first steps. No distortion of lower symmetry was looked for, except any that an order of spins or orbitals brings, so the crystal may be unstable against one.", "Through its 5 O, Mn1 shares an edge with 1 Mn, and corners with 2 Mn (Mn–O–Mn 119°) and 5 P. Through its 6 O, Mn2 shares edges with 2 Mn and 1 P, and corners with 2 Mn (Mn–O–Mn 108°) and 4 P. Through its 6 O, Mn3 shares edges with 3 Mn and 1 P, and corners with 2 Mn (Mn–O–Mn 108 to 119°) and 4 P. Through its 4 O, P1 shares edges with 2 Mn, and corners with 5 Mn. Through its 4 O, P2 shares an edge with 1 Mn, and corners with 5 Mn. Through its 4 O, P3 shares corners with 7 Mn. That count leaves out Rb.", "The relaxed crystal is itself among the listed phases, one from the Materials Project, and the Materials Project or the COD lists a sample in its space group.", "Occupations of the d shells' natural orbitals, out of 1 for each spin, with U = 1.7 eV on Mn: Mn1, majority 1.00 × 3, 0.99 × 2 and minority 0.08, 0.06, 0.04, 0.03, 0.02; Mn2, majority 1.00 × 2, 0.99 × 3 and minority 0.08, 0.05, 0.03 × 2, 0.02; Mn3, majority 1.00 × 3, 0.99 × 2 and minority 0.09, 0.07, 0.03, 0.02 × 2.", "The band gap is indirect, from the zone-boundary point k = (0.5, 0.5, 0.5) to Γ. The least direct gap lies at Γ. Here k is in the reciprocal axes of the conventional cell."]}, "run_times": {"relaxation_and_ground_state": ["The learned potential PET-OMat, first guess at the structure, which DFT may not use (80 atoms): 12 s on 4 vCPUs (Intel Xeon).", "r²SCAN+U single point, 91 runs (spin-polarised): from 12 s (80 atoms, 12 k-points, light settings) to 3.0 min (80 atoms, 40 k-points) on 16 vCPUs, summing to 68 min.", "r²SCAN+U relaxation, 2 runs (80 atoms, spin-polarised): 58 s (6 k-points, 7 steps) and 81 s (12 k-points, 6 steps) on 16 vCPUs (Intel Xeon).", "r²SCAN+U single point with band energies, 2 runs (80 atoms, 40 k-points, spin-polarised): 63 s (bands at 21 k-points) and 2.6 min (bands at 47 k-points) on 16 vCPUs.", "Together these used 20 vCPU-hours."]}}